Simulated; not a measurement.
{"formula": "ScPt", "space_group": "Pm-3m", "property": "relaxed structure and ground state", "method": {"name": "BEEF-vdW", "program": "VASP 6.6.1", "in_general": "The crystal is relaxed with density functional theory in VASP, a plane-wave PAW code, using BEEF-vdW, a nonlocal van der Waals functional that was trained on molecules, solids and surfaces, with spin. DFT starts from a learned potential's guess (PET-MAD or PET-OMat) where that lies near the starting structure, and from the starting structure too where the guess goes far. A few collinear magnetic orders are tried wherever a moment survives, and the relaxation keeps the starting symmetry unless such an order lowers it. All this is at 0 K, for perfectly ordered crystals, without zero-point energy, spin–orbit coupling or a Hubbard U. VASP gives the energies, forces and stresses, and our own optimiser moves the atoms and the cell, with the stress corrected for the finite cutoff."}, "values": {"volume_Å3_per_atom": 18.21, "density_g_per_cm3": 10.94, "formation_energy_eV_per_atom": -1.21, "band_gap_eV": 0.0, "magnetic_order": "none"}, "structure": {"cell": {"a": 3.315}, "sites": [["Sc", "1a", 0, 0, 0], ["Pt", "1b", 0.5, 0.5, 0.5]], "relaxed_in": "BEEF-vdW", "starting_structure": "a measured one from the Crystallography Open Database", "before_relaxation": {"space_group": "Pm-3m", "cell": {"a": 3.268}, "sites": [["Sc", "1a", 0, 0, 0], ["Pt", "1b", 0.5, 0.5, 0.5]]}}, "measured": ["Measured at an unlisted temperature: a = 3.268 Å (Physical Review, Section A 137, 119, 1965; COD 1523662). The relaxed volume is 4.4% larger."], "notes_on_the_results": {"notes": ["Relaxed ScPt: space group Pm-3m, 2 atoms in the primitive cell, 18.21 Å³ per atom, 10.94 g/cm³", "Neighbours: Sc has 8 Pt at 2.87 Å and 6 Sc at 3.31 Å. Pt has 8 Sc at 2.87 Å and 6 Pt at 3.31 Å.", "Formation energy: −1.210 eV per atom, from hcp Sc (space group P6_3/mmc, ferromagnetic in BEEF-vdW, unlike the real metal) and fcc Pt (space group Fm-3m, ferromagnetic in BEEF-vdW, unlike the real metal).", "Magnetism: no moments. No lower state came from starting with parallel spins.", "Band gap (BEEF-vdW): none, so it is a metal. The density of states at the Fermi level, averaged over about 0.1 eV, is 0.64 per eV per atom."]}, "run_times": {"this_calculation": ["VASP, BEEF-vdW single point, 3 runs (2 atoms, light settings): from 12 s (128 k-points, spin-polarised) to 27 s (1,024 k-points, spin-polarised) on 16 vCPUs, summing to 60 s.", "The learned potential PET-OMat, finite-difference Hessian to precondition DFT's relaxation, 2 runs (2 atoms): 8 to 16 s each on 4 vCPUs.", "VASP, BEEF-vdW relaxation, 2 runs (2 atoms, 3 steps): 43 s (3,456 k-points) and 54 s (1,372 k-points) on 16 vCPUs.", "VASP, BEEF-vdW single point with band energies (2 atoms, 1,372 k-points, bands at 118 k-points): 22 s on 16 vCPUs (AMD EPYC).", "Together these used 49 vCPU-minutes."]}}